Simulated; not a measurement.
{"formula": "YOF", "space_group": "Fddd", "property": "spin–orbit splittings at the band edges", "method": {"name": "r²SCAN with spin–orbit coupling", "program": "dft", "known_error": "In our tests on 11 semiconductors with no atom heavier than tellurium, r²SCAN's split-off energies were typically 5% under the measured ones (in Carrier and Wei, arXiv:cond-mat/0403409), while its gaps are usually too narrow, and its spin splittings have had only one test against measurement (Sakano et al., arXiv:1205.3005)."}, "notes": ["The bands, and so the gap, were made self-consistent with spin–orbit coupling, with no atom moved.", "The crystal has an inversion, which with time reversal keeps every level twofold, so no band's spins are split.", "Coordinates of k are in the reciprocal axes of the conventional cell.", "The remaining notes are on the crystal's structure and ground state.", "The gap in r²SCAN is typically 20 to 30% too narrow, by our tests."], "structure": {"origin_choice": 2, "cell": {"a": 7.367, "b": 8.742, "c": 10.716}, "sites": [["Y", "16f", 0.125, 0.4248, 0.125], ["O", "16g", 0.125, 0.125, 0.4919], ["F", "16c", 0, 0, 0]], "relaxed_in": "r²SCAN", "starting_structure": "a calculated one from the Open Quantum Materials Database"}, "values": {"r²SCAN_gap_without_the_coupling_eV": 5.57, "r²SCAN_gap_with_the_coupling_eV": 5.57, "valence_top_at": "near k = (0.5, 0, 0)", "conduction_bottom_at": "Γ", "valence_spin_splitting_meV": 0, "valence_spin_splitting_coefficient_α_eV_Å": 0, "conduction_spin_splitting_meV": 0, "conduction_spin_splitting_coefficient_α_eV_Å": 0}, "measured": ["Measured on YOF (R-3m): band gap 7.2 eV (powder)."], "ground_state": {"method": "r²SCAN", "program": "dft", "energy_above_hull_meV_per_atom": 64, "magnetic_order": "none"}, "notes_on_the_results": {"notes": ["Without the coupling, neither edge is a threefold level that lies clear of the other bands, so no split-off energy is given.", "The remaining notes are on the crystal's structure and ground state.", "The crystal lies 64 meV per atom above another structure of this formula, a measured one (COD 2106385) in space group R-3m."]}, "run_times": {"this_property": ["r²SCAN+SOC single point with band energies (12 atoms, 4×4×4 k-mesh, with a search for the band edges over many further k-points): 6 s on 16 vCPUs (AMD EPYC)."]}}